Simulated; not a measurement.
{"formula": "Fr2Ti2O5", "space_group": "C2/m", "property": "lattice thermal conductivity", "of": {"temperature_K": 600}, "method": {"name": "the phonons' Boltzmann equation with three-phonon, four-phonon and isotope scattering, and wave-like tunnelling between branches, on forces from r²SCAN+U", "program": "The DFT code, phono3py 4.13 and FourPhonon 1.3, with our own scripts for the force constants", "known_error": "In our test of r²SCAN near 300 K on 7 crystals with such strongly damped phonons, it was typically a factor of 1.4 from the measured value, and mostly too low."}, "notes": ["The crystal is taken as perfectly ordered, and any mixing of its elements on one kind of site, as in a solid solution, would usually lower the conductivity, and greatly if their masses differ widely.", "The conductivity is a mean over directions, for the perfect lattice as it is at 0 K, whether or not that survives to this temperature.", "The force constants were fitted to the forces in 158 randomly displaced supercells, with Born charges found by perturbation theory with r²SCAN+U.", "The strongest bonds set the cubic forces' share, which says little of a loosely held atom.", "The carriers' medians are weighted by the heat that each mode carries, and that of the free path needn't be the product of the other two. These medians follow whichever modes still carry the heat, so more scattering can raise them.", "The carriers' speed along a direction is only its part that way, and the figures that name no direction are of the mean.", "Branches are counted from the lowest at each wavevector.", "The phonons' mesh has 1,050 wavevectors, and a listed mode's share of the heat is that of all its equivalent wavevectors together. The modes nearest Γ also stand for the longer waves that the mesh misses, so their shares, and those of the lowest frequencies, depend on the mesh. The four-phonon rates are sampled at random, so the lifetime and share of a mode that is scattered mostly that way can be far off.", "Tunnelling between branches is in the conductivity, and is left out of the shares of the heat and of the medians.", "Fr is taken as one isotope, and the defects that radioactive decay leaves in a real crystal, which lower its conductivity, are left out.", "Wavevectors q are in the reciprocal axes of the conventional cell.", "The vibrations are calculated without spin–orbit coupling, which can shift them with such heavy atoms.", "The remaining notes are on the crystal's structure and ground state.", "Nearly all the compounds of Fr from which the hull is built are copies of like elements' compounds, so a missing competing phase is likelier than usual.", "In our tests on oxides, the gap in r²SCAN with a U missed measured ones by 0.5 eV on average, and was about as often too wide as too narrow."], "caution": "Some of these results are doubtful; see the notes after them.", "values": {"conductivity_W_per_m_K": 1.5, "conductivity_by_axis_W_per_m_K": {"a": 1.7, "b": 2.0, "c": 0.81}, "principal_conductivities_W_per_m_K": [0.72, 1.7, 2.0], "isotopically_pure_conductivity_W_per_m_K": 1.5, "conductivity_in_100_nm_grains_W_per_m_K": 1.4, "conductivity_by_axis_within_one_100_nm_grain_W_per_m_K": {"a": 1.5, "b": 1.9, "c": 0.7}, "frequency_below_which_heat_is_carried_in_100_nm_grains_cm-1": {"50%": 95, "90%": 550}, "percent_of_heat_by_the_lowest_three_branches_in_100_nm_grains": 35, "lattice_thermal_diffusivity_mm2_per_s": 0.72, "isochoric_heat_capacity_MJ_per_m3_K": 2.07, "heat_carriers": {"median_free_path_nm": 2.4, "median_speed_km_per_s": 2.0, "median_lifetime_ps": 2.3, "percent_of_heat_capacity_that_carries_half_the_heat": 6.5}, "heat_carriers_along_the_best_direction": {"median_speed_km_per_s": 1.6, "median_lifetime_ps": 0.65, "percent_of_heat_capacity_that_carries_half_the_heat": 5.6}, "heat_carriers_along_the_worst_direction": {"median_speed_km_per_s": 1.5, "median_lifetime_ps": 5.4, "percent_of_heat_capacity_that_carries_half_the_heat": 0.39}, "frequency_below_which_heat_is_carried_cm-1": {"50%": 63, "90%": 541}, "percent_of_heat_by_frequency_cm-1": {"0 to 100": 56, "100 to 200": 8, "200 to 300": 11, "300 to 400": 9, "400 to 500": 4, "500 to 600": 6, "600 to 700": 3, "over 700": 4}, "percent_of_heat_by_branch": {"1": 12, "2": 18, "3": 12, "4": 8, "5": 3, "6": 2, "7 to 27": 46}, "modes_that_carry_the_most_heat": [{"branch": 2, "at": "q = (0, 1/15, 1/7)", "equivalent_wavevectors": 4, "frequency_cm-1": 21, "speed_km_per_s": 2.9, "lifetime_ps": 25, "percent_of_heat": 2.7}, {"branch": 2, "at": "q = (0, 0, 1/7)", "equivalent_wavevectors": 2, "frequency_cm-1": 14, "speed_km_per_s": 2.3, "lifetime_ps": 37, "percent_of_heat": 1.6}, {"branch": 1, "at": "q = (1/5, 0, 0)", "equivalent_wavevectors": 2, "frequency_cm-1": 13, "speed_km_per_s": 2.3, "lifetime_ps": 40, "percent_of_heat": 1.6}, {"branch": 3, "at": "q = (0, 1/15, 0)", "equivalent_wavevectors": 2, "frequency_cm-1": 25, "speed_km_per_s": 3.7, "lifetime_ps": 15, "percent_of_heat": 1.5}, {"branch": 3, "at": "q = (0, 0, 1/7)", "equivalent_wavevectors": 2, "frequency_cm-1": 19, "speed_km_per_s": 3.1, "lifetime_ps": 17, "percent_of_heat": 1.4}, {"branch": 2, "at": "q = (1/5, 0, 0)", "equivalent_wavevectors": 2, "frequency_cm-1": 15, "speed_km_per_s": 2.4, "lifetime_ps": 31, "percent_of_heat": 1.3}, {"branch": 2, "at": "q = (0, 1/15, 0)", "equivalent_wavevectors": 2, "frequency_cm-1": 15, "speed_km_per_s": 2.5, "lifetime_ps": 27, "percent_of_heat": 1.2}, {"branch": 1, "at": "q = (1/5, 0, −1/7)", "equivalent_wavevectors": 2, "frequency_cm-1": 14, "speed_km_per_s": 1.9, "lifetime_ps": 47, "percent_of_heat": 1.2}], "heat_capacity_weighted_anharmonic_linewidth_percent_of_frequency": 6.2, "cubic_forces_at_classical_thermal_displacements_percent_of_harmonic": 22, "four_phonon_percent_of_heat_carrying_phonons_scattering": 23, "tunnelling_percent_of_conductivity": 23}, "structure": {"cell": {"a": 11.459, "b": 3.878, "c": 7.748, "beta": 101.7}, "sites": [["Fr", "4i", 0.394, 0, 0.652], ["Ti", "4i", 0.1463, 0, 0.9212], ["O", "2a", 0, 0, 0], ["O", "4i", 0.1169, 0, 0.6947], ["O", "4i", 0.3211, 0, 0.0194]], "relaxed_in": "r²SCAN+U (U = 1.4 eV on Ti)", "starting_structure": "a guess, made by putting other elements into another crystal's structure, with its cell estimated from like compounds, by learned potentials and a fit to DFT's volumes"}, "ground_state": {"method": "r²SCAN+U", "program": "dft", "energy_above_hull_meV_per_atom": 0, "magnetic_order": "none"}, "notes_on_the_results": {"notes": ["The direction of the lowest principal value lies 6° from the normal to a and b.", "The conductivity would be 29% higher without four-phonon scattering, and 2% lower in the relaxation-time approximation.", "Our own correction for the longest sound waves, which phono3py's mesh samples poorly, gives 7% of the conductivity.", "The grains' walls are taken to scatter every phonon. The conductivity in grains includes 0.34 W/(m K) of tunnelling, which was calculated again with the walls' scattering added to the modes' widths. The values by axis within one grain include tunnelling.", "Tunnelling isn't calculated again for the mean values without four-phonon scattering and with one isotope of each element, but is held at 0.34 W/(m K).", "By the fitted force constants, the lowest optical mode at Γ is 38 cm⁻¹, moving the atoms mostly along b, with 100% of its kinetic energy on Fr; and the lowest mode of the waves that double the cell, at q = (0, 0, 1/2), is 28 cm⁻¹, moving the atoms mostly along b, with 80% of its kinetic energy on Fr and 11% on Ti. Under 40 cm⁻¹ the fit can be off by tens of cm⁻¹, and can hide a weak instability. A mode can be low because its atoms are heavy, so these shares needn't show which atom is held most loosely.", "At 600 K its phonons are strongly damped. Heat then also shifts their frequencies, which is left out, and can change the value by a third or more.", "A separate calculation of its harmonic spectrum, by frozen waves, found no imaginary mode at its own wavevectors."]}, "run_times": {"this_property": ["Drawing of randomly displaced supercells: 1 s on 4 vCPUs (AMD EPYC).", "r²SCAN+U single point, 132 runs: from 28 s (27 atoms, 8 k-points) to 1.8 min (36 atoms, 2×2×2 k-mesh) on 4 vCPUs (Intel Xeon), summing to 2.5 h.", "r²SCAN+U single point, 30 runs (45 atoms): from 28 s (9 k-points) to 1.9 min (8 k-points) on 16 vCPUs (Intel Xeon), summing to 22 min.", "r²SCAN+U DFPT permittivity and Born charges with their ground state (9 atoms, 60 k-points, 80-point k-mesh for the field's response in a reduced basis, 192-point k-mesh for the sum of the electric susceptibility): 99 s on 16 vCPUs (Intel Xeon).", "phono3py and FourPhonon, phonon Boltzmann transport with three-phonon scattering and randomly sampled four-phonon processes, after a fit of force constants to given forces (9 atoms, 1,050 three-phonon q-points): 5.8 min on 16 vCPUs (AMD EPYC).", "Together these used 18 vCPU-hours."]}}